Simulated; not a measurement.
{"formula": "Rh2BiSb", "space_group": "P-6m2", "property": "relaxed structure and formation energy", "method": {"name": "r²SCAN", "program": "dft", "known_error": "On compounds other than oxides and halides in our tests, it missed measured formation enthalpies by 0.06 eV per atom and volumes by 1.6% on average. Its competing phases and elements may have used any of our builds. Put on one zero, their energies agreed within 0.13 meV per atom in nine of ten, but about one magnetic run in fifty ended in another state."}, "notes": ["A learned potential took the relaxation's first steps, and DFT finished it. No distortion of lower symmetry was looked for, except any that an order of spins or orbitals brings, so the crystal may be unstable against one.", "The values with spin–orbit coupling rest on a further run, with no atom moved. All the others leave it out. In our tests on four compounds of Pb, formation energies lay 0.12 eV per atom below measured enthalpies on average without the coupling, and 0.03 below with it.", "The hull is built from a list of measured and predicted phases of these elements, in the same method. Most of those were relaxed by a learned potential and then loosely by DFT, which in a few left the potential's cell as it was.", "In our tests the cohesive energies of 22 transition metals missed by 0.4 eV per atom on average, and a compound carries its elements' errors in proportion.", "Without spin–orbit coupling, which lowers free atoms of Tl, Pb, Bi and Po, the cohesive energy is too high.", "The states at the Fermi level are averaged over about 0.1 eV.", "The formation energy is relative to fcc Rh, rhombohedral Bi and rhombohedral Sb."], "values": {"formation_energy_eV_per_atom": -0.345, "energy_above_hull_meV_per_atom": 21, "cohesive_energy_eV_per_atom": 4.27, "band_gap_eV": 0.0, "states_at_fermi_level_per_eV_per_atom": 0.52, "unenhanced_sommerfeld_coefficient_mJ_per_K2_per_mol_of_atoms": 1.21, "density_g_per_cm3": 11.09, "volume_Å3_per_atom": 20.08, "magnetic_order": "none", "formation_energy_with_spin_orbit_eV_per_atom": -0.305, "band_gap_with_spin_orbit_eV": 0.0, "states_at_fermi_level_with_spin_orbit_per_eV_per_atom": 0.54, "dimensions_of_bonding": 3, "is_polar": false, "nearest_neighbours_Å": {"Rh–Sb": 2.71, "Rh–Bi": 2.76}, "neighbours": {"Rh": "3 Sb at 2.71 Å, 2 Rh at 2.74 and 2.92 Å and 3 Bi at 2.76 Å", "Bi": "6 Rh at 2.76 Å [distorted trigonal prism]", "Sb": "6 Rh at 2.71 Å"}, "shortest_distances_of_other_pairs_Å": {"Bi–Sb": 3.67}, "lowest_mixture_of_other_formulas": [{"formula": "Rh3Sb2", "space_group": "Cmcm", "share_of_atoms": 0.625, "formation_energy_eV_per_atom": -0.449, "structure_is_from": "our own calculations"}, {"formula": "RhBi2", "space_group": "P2_1/c", "share_of_atoms": 0.375, "formation_energy_eV_per_atom": -0.22, "structure_is_from": "the Materials Project"}], "energy_above_that_mixture_meV_per_atom": 18}, "structure": {"cell": {"a": 4.049, "c": 5.659}, "sites": [["Rh", "2g", 0, 0, 0.2577], ["Bi", "1c", "1/3", "2/3", 0], ["Sb", "1f", "2/3", "1/3", 0.5]], "relaxed_in": "r²SCAN", "before_relaxation": {"source": "a calculated one, made by putting other elements into a structure from the Materials Project or the Crystallography Open Database and relaxing it with the learned potential PET-OMat", "space_group": "P-6m2", "cell": {"a": 4.107, "c": 5.661}, "sites": [["Rh", "2g", 0, 0, 0.2576], ["Bi", "1c", "1/3", "2/3", 0], ["Sb", "1f", "2/3", "1/3", 0.5]]}}, "notes_on_the_results": {"notes": ["The crystal lies 21 meV per atom above another structure of this formula, one from our own calculations in space group P2_1/m. That structure has a formation energy of −0.366 eV per atom and 20.1 Å³ per atom, and is listed with 8 atoms in its primitive cell. On its own mesh of k-points, that structure's gap is zero in r²SCAN.", "No lower state came from starting with parallel spins."]}, "run_times": {"relaxation_and_ground_state": ["The learned potential PET-MAD, first guess at the structure, which DFT may not use (4 atoms): 12 s on 4 vCPUs (AMD EPYC).", "r²SCAN single point, 4 runs (4 atoms): from 7 s (144 k-points, spin-polarised) to 12 s (567 k-points, spin-polarised, light settings) on 4 vCPUs (AMD EPYC), summing to 37 s.", "r²SCAN relaxation (4 atoms, 567 k-points, 4 steps): 14 s on 4 vCPUs (AMD EPYC).", "r²SCAN relaxation (4 atoms, 3,468 k-points, 4 steps): 14 s on 16 vCPUs (AMD EPYC).", "r²SCAN single point with band energies (4 atoms, 700 k-points, bands at 218 k-points): 15 s on 4 vCPUs (AMD EPYC).", "r²SCAN single point with density of states (4 atoms, 1,960 k-points): 22 s on 4 vCPUs (AMD EPYC).", "r²SCAN+SOC single point with density of states (4 atoms, 1,960 k-points): 23 s on 16 vCPUs (AMD EPYC).", "Together these used 17 vCPU-minutes."]}}